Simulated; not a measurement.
{"material": "Al0.83Sc0.17N with Ga on 8.33% of the cation sites, stress-free", "series": ["Wurtzites with 4 Ga on cation sites, in a cell of 48 formula units, stress-free: the host changes", "Al0.83Sc0.17N with 4 X on cation sites, in a cell of 48 formula units, stress-free: the element X changes", "Al0.83Sc0.17N with n Ga on cation sites, in a cell of 48 formula units, stress-free: the number n changes"], "method": "Plane-wave PAW DFT in our DFT code, with static nuclei, in a neutral periodic cell of 48 formula units, Al36Sc8Ga4N48. Structures were searched with the learned potential PET-MAD, which also proposed the steps, and relaxed on r²SCAN+rVV10's forces at the k-point (¼, ¼, ¼). Values in r²SCAN, PBEsol and LDA are each relaxed again in that functional, on its own lattice, and HSE06's are single points on the r²SCAN+rVV10 structures. Energies, gaps and charges are taken on four k-points that include Γ, after a search for lower electronic states, which also tries spin in the main method, and in the others if the gap is narrow. A gap is between the last filled and the first empty level there, a defect's included. The smooth cutoff is centred at 570 eV, or 510 eV in HSE06. The cell's size and c/a are free, and it keeps its hexagonal shape. The cations are in one fixed quasi-random arrangement. Coordinations are Hoppe's effective ones, with their weighted bond lengths. The dopants' and vacancies' sites aren't searched again in the reversed state, so it can differ in energy. Uniform reversal is a climbing elastic band on which the columns of atoms along c are held in step. The atoms are otherwise free. A barrier is its top over the starting state. That top wasn't tested for a second unstable direction, so a lower way may lie beside it. The polarisation is half the charge that a reversal moves along c, by Berry phases. Those phases, and the images' and the reversed state's energies, are at (¼, ¼, ¼). The steepest slope is the field along c at which the band's own path would run downhill throughout. Nothing is relaxed in a field, so it only estimates the intrinsic coercive field. Real films switch by nuclei and moving walls, at lower fields. The free path holds no atoms, and its barrier depends on the cell's size. It was searched with PET-MAD, on which its way between the saddles rests. The other methods have only the saddle that is highest in the main one.", "known_errors": ["The checks against measurements give mean differences, for r²SCAN+rVV10 unless another method is named. Our marks were set beforehand. A value's is in brackets, and changes between compositions or stresses have to be within 50% of their size, with 80% going the right way.", "The polarisation, against the remanent one of AlScN, AlBN, AlYN, AlGdN, GaScN and ZnMgO films: 7% off on 15 values (mark 10%); the changes are 37% off; 6 of 6 go the right way. This met our marks.", "The steepest slope of a uniform reversal's energy against its polarisation, in stress-free cells, against alloy films' coercive fields: 4.0 times as large on 9 values (mark 50%). This missed our marks. In clamped AlScN it's 6 times. Films switch by nuclei and moving walls.", "That slope's relative changes, against those of coercive fields: the changes are 39% off; 12 of 14 go the right way. This met our marks.", "Barriers have no measured values. Other dopants weren't checked, nor the effects of vacancies.", "VASP's r²SCAN+rVV10 differs by 1% on 6 barriers (of 228 meV per formula unit on average).", "In undoped crystals, on 24 barriers (of 409 meV per formula unit on average), the differences from the RPA are 3% for r²SCAN+rVV10, 4% for r²SCAN, 8% for PBEsol, 4% for LDA and 2% for HSE06.", "The free path is searched twice, the second time harder, and the lower sound one is kept. ", "Our DFT code warns that the Berry phases' mesh is coarse, but 2×2×4 k-points changed 7 polarisations by 0.2% at most.", "Another quasi-random arrangement of the dopants changed 12 uniform barriers by 4% on average, and 19 meV per formula unit at most."], "starting_state": {"r²SCAN+rVV10": {"a_A": 3.184, "c_A": 5.023, "c_over_a": 1.577, "mean_u": 0.386, "least_and_most_buckling_of_a_column_A": [0.36, 0.64], "volume_per_cation_site_A3": 22.05, "by_element": {"Al": {"coordination": 4.0, "bond_A": 1.898, "bader_charge_e": 2.5}, "Ga": {"coordination": 4.0, "bond_A": 1.951, "bader_charge_e": 1.64}, "Sc": {"coordination": 4.0, "bond_A": 2.064, "bader_charge_e": 1.89}, "N": {"coordination": 3.9, "bond_A": 1.92, "bader_charge_e": -2.32}}}, "gap_eV": {"r²SCAN+rVV10": 4.26, "HSE06": 5.1}}, "uniform_reversal": {"by the layered hexagonal structure": {"motion": "Each buckled layer flattens, and buckles the other way.", "barrier_meV_per_formula_unit": {"r²SCAN+rVV10": 173.9, "r²SCAN": 183.9, "PBEsol": 139.6, "LDA": 135.8, "HSE06": 172.3}, "polarisation_uC_per_cm2": {"r²SCAN+rVV10": 124.2, "r²SCAN": 124.2, "PBEsol": 123.3, "LDA": 125.0}, "steepest_slope_as_a_field_there_and_back_MV_per_cm": {"r²SCAN+rVV10": [23.3, 23.1], "r²SCAN": [24.4, 24.2], "PBEsol": [19.3, 19.2], "LDA": [19.4, 19.2]}, "reversed_state's_energy_meV_per_formula_unit": {"r²SCAN+rVV10": 1.6, "r²SCAN": 1.6, "PBEsol": 1.3, "LDA": 1.3}, "r²SCAN+rVV10": {"anions'_mean_travel_against_the_cations_A": 1.144, "effective_charge_of_an_anion_over_that_travel_e": -2.99, "images": {"charge_switched_uC_per_cm2": [0.0, 7.7, 19.7, 37.7, 63.6, 98.3, 125.5, 150.4, 184.8, 210.7, 228.7, 240.7, 248.5], "energy_meV_per_formula_unit": [0.0, 11.4, 47.1, 102.0, 154.3, 173.6, 171.5, 173.7, 154.7, 103.0, 48.4, 13.0, 1.6], "largest_force_left_eV_per_A": 0.06}}, "top": {"r²SCAN+rVV10": {"a_A": 3.347, "c_A": 4.307, "c_over_a": 1.287, "mean_u": 0.5218, "least_and_most_buckling_of_a_column_A": [-0.1, -0.06], "volume_per_cation_site_A3": 20.89, "by_element": {"Al": {"coordination": 4.4, "bond_A": 1.947, "bader_charge_e": 2.52}, "Ga": {"coordination": 4.3, "bond_A": 1.985, "bader_charge_e": 1.7}, "Sc": {"coordination": 4.8, "bond_A": 2.095, "bader_charge_e": 1.89}, "N": {"coordination": 4.4, "bond_A": 1.97, "bader_charge_e": -2.34}}}, "gap_eV": {"r²SCAN+rVV10": 2.65, "HSE06": 3.55}}}}, "lowest_free_path_found": {"search": "PET-MAD relaxed 10 paths, towards 1 reversed state. The one that was kept, by its r²SCAN+rVV10 top, began as the route by the layered hexagonal structure, taken by single columns. It has 21 high summits in PET-MAD, of which r²SCAN+rVV10 refined 1.", "barrier_meV_per_formula_unit": {"r²SCAN+rVV10": 78.3, "r²SCAN": 75.4, "PBEsol": 75.4, "LDA": 78.1, "HSE06": 74.9}, "r²SCAN+rVV10": {"barrier_eV_per_cell": 3.76, "barrier_over_the_lowest_uniform_one": 0.45, "columns_at_the_top": {"under a fifth of the way": 15, "on their way": 1, "over four fifths of the way": 8}}, "top": {"r²SCAN+rVV10": {"a_A": 3.2, "c_A": 5.049, "c_over_a": 1.578, "mean_u": 0.465, "least_and_most_buckling_of_a_column_A": [-0.64, 0.64], "volume_per_cation_site_A3": 22.39, "by_element": {"Al": {"coordination": 3.9, "bond_A": 1.892, "bader_charge_e": 2.5}, "Ga": {"coordination": 4.0, "bond_A": 1.951, "bader_charge_e": 1.64}, "Sc": {"coordination": 3.9, "bond_A": 2.068, "bader_charge_e": 1.89}, "N": {"coordination": 3.8, "bond_A": 1.915, "bader_charge_e": -2.33}}}, "gap_eV": {"r²SCAN+rVV10": 3.65, "HSE06": 4.44}}}, "changes": {"from": "AlN with Sc on 16.7% of the cation sites, stress-free", "the barrier to uniform reversal by the layered hexagonal structure, in meV per formula unit": {"r²SCAN+rVV10": 24.5, "r²SCAN": 25.2, "PBEsol": 23.6, "LDA": 24.1, "HSE06": 25.4, "methods_agree_on_the_sign": "yes"}, "the barrier on the lowest free path found, in meV per formula unit": {"r²SCAN+rVV10": 1.5, "r²SCAN": 1.4, "PBEsol": 1.6, "LDA": 1.7, "HSE06": 1.2, "methods_agree_on_the_sign": "too close to tell"}, "the polarisation that reverses by the layered hexagonal structure, in μC/cm²": {"r²SCAN+rVV10": 0.8, "r²SCAN": 0.7, "PBEsol": 1.0, "LDA": 1.2, "methods_agree_on_the_sign": "yes"}}, "r²SCAN+rVV10_structure_at_the_top_by_the_layered_hexagonal_structure": {"cell_A": [[10.041, 0.0, 0.0], [0.0, 11.594, 0.0], [0.0, 0.0, 8.615]], "fractional_positions": {"Al": "0.0009 0.0012 0.9651; 0.1636 0.2480 0.9693; 0.9985 0.1635 0.2138; 0.1647 0.4115 0.2150; 0.9969 0.0014 0.4659; 0.1608 0.2467 0.4619; 0.9988 0.1650 0.7173; 0.0036 0.5007 0.9651; 0.1621 0.7553 0.9645; 0.1628 0.9225 0.2121; 0.9990 0.5023 0.4654; 0.1594 0.7545 0.4661; 0.9993 0.6685 0.7179; 0.1601 0.9205 0.7188; 0.3293 0.0005 0.9633; 0.5001 0.2451 0.9705; 0.3306 0.1674 0.2117; 0.4982 0.4084 0.2139; 0.5016 0.2459 0.4629; 0.3312 0.1662 0.7205; 0.3287 0.4948 0.9665; 0.5006 0.7531 0.9621; 0.4983 0.9226 0.2146; 0.5041 0.7550 0.4692; 0.5036 0.9204 0.7167; 0.8340 0.2498 0.9619; 0.6680 0.1651 0.2205; 0.6712 0.9988 0.4638; 0.8344 0.2466 0.4691; 0.6678 0.1631 0.7113; 0.8389 0.7512 0.9594; 0.8394 0.9183 0.2191; 0.6681 0.4994 0.4683; 0.8381 0.7522 0.4718; 0.6730 0.6726 0.7130; 0.8367 0.9179 0.7122", "Ga": "0.1601 0.4093 0.7144; 0.0020 0.6705 0.2123; 0.8380 0.4170 0.7128; 0.6689 0.5014 0.9654", "Sc": "0.3312 0.0012 0.4703; 0.5066 0.4095 0.7240; 0.3312 0.6682 0.2158; 0.3303 0.4925 0.4674; 0.3309 0.6718 0.7188; 0.6703 0.0000 0.9698; 0.8345 0.4133 0.2193; 0.6689 0.6700 0.2192", "N": "0.0005 0.0027 0.2262; 0.1628 0.2454 0.2225; 0.9992 0.1643 0.4791; 0.1500 0.4073 0.4689; 0.9975 0.0026 0.7281; 0.1637 0.2433 0.7316; 0.9971 0.1661 0.9750; 0.1635 0.4129 0.9831; 0.0112 0.5062 0.2261; 0.1589 0.7621 0.2239; 0.0010 0.6658 0.4852; 0.1527 0.9149 0.4791; 0.0026 0.5031 0.7282; 0.1542 0.7597 0.7308; 0.0002 0.6661 0.9672; 0.1647 0.9205 0.9752; 0.3307 0.0027 0.2211; 0.4991 0.2434 0.2250; 0.3307 0.1795 0.4785; 0.5118 0.4073 0.4752; 0.3307 0.9996 0.7311; 0.5012 0.2328 0.7313; 0.3313 0.1667 0.9767; 0.4978 0.4123 0.9815; 0.3324 0.4857 0.2218; 0.4999 0.7643 0.2286; 0.3313 0.6774 0.4757; 0.5112 0.9163 0.4799; 0.3250 0.4926 0.7327; 0.5124 0.7580 0.7269; 0.3324 0.6664 0.9740; 0.4891 0.9151 0.9750; 0.6685 0.9992 0.2308; 0.8346 0.2372 0.2317; 0.6670 0.1645 0.4746; 0.8351 0.4159 0.4765; 0.6718 0.0000 0.7216; 0.8324 0.2462 0.7226; 0.6692 0.1769 0.9806; 0.8395 0.4147 0.9732; 0.6540 0.4940 0.2332; 0.8439 0.7580 0.2328; 0.6689 0.6679 0.4818; 0.8354 0.9182 0.4759; 0.6774 0.5095 0.7230; 0.8364 0.7541 0.7218; 0.6699 0.6732 0.9694; 0.8470 0.9110 0.9787"}}, "run_times": ["one route's r²SCAN+rVV10 relaxations and elastic bands in our DFT code, with starts and steps from PET-MAD (96 atoms): 668 s on 8 vCPUs (AMD EPYC).", "a search for paths with PET-MAD, and its r²SCAN+rVV10 saddles in our DFT code, 2 runs (96 atoms): 2,993 to 5,157 s each on 16 vCPUs (AMD EPYC).", "r²SCAN+rVV10 single points in our DFT code, with a search for lower electronic states and Bader charges (96 atoms): 419 s on 16 vCPUs (AMD EPYC).", "the phases, bands and saddle relaxed again in r²SCAN, in our DFT code, with steps from PET-MAD (96 atoms): 442 s on 8 vCPUs (AMD EPYC).", "r²SCAN single points in our DFT code, with a search for lower electronic states (96 atoms): 166 s on 16 vCPUs (AMD EPYC).", "the phases, bands and saddle relaxed again in PBEsol, in our DFT code, with steps from PET-MAD (96 atoms): 516 s on 8 vCPUs (AMD EPYC).", "PBEsol single points in our DFT code, with a search for lower electronic states (96 atoms): 39 s on 16 vCPUs (AMD EPYC).", "the phases, bands and saddle relaxed again in LDA, in our DFT code, with steps from PET-MAD (96 atoms): 333 s on 8 vCPUs (AMD EPYC).", "LDA single points in our DFT code, with a search for lower electronic states (96 atoms): 56 s on 16 vCPUs (AMD EPYC).", "HSE06 single points in our DFT code, with a search for lower electronic states (96 atoms): 35 s on one H200.", "r²SCAN+rVV10 single points in our DFT code, with a search for lower electronic states and Berry phases (96 atoms): 271 s on 16 vCPUs (AMD EPYC).", "r²SCAN single points in our DFT code, with a search for lower electronic states and Berry phases (96 atoms): 225 s on 16 vCPUs (AMD EPYC).", "PBEsol single points in our DFT code, with a search for lower electronic states and Berry phases (96 atoms): 82 s on 16 vCPUs (AMD EPYC).", "LDA single points in our DFT code, with a search for lower electronic states and Berry phases (96 atoms): 67 s on 16 vCPUs (AMD EPYC)."]}